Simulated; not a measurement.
{"material": "amorphous LuTaO₄ on Ge", "family": "amorphous insulators on silicon, germanium and other cubic channels", "design": {"channel": "Ge", "host": "Lu", "guest": "Ta", "share": 0.5, "nitrogen": 0}, "what": "one periodic stack of amorphous LuTaO₄ and Ge(001), with two interfaces", "formula": "Lu20Ta20Ge88O96", "method": "A stack is periodic, with two abrupt interfaces on Ge(001), and has no native oxide, interlayer, hydrogen or fixed charge. The insulator has just enough extra anions to take the electrons of the faces' cut bonds. The insulator was melted and quenched between the faces by the learned potential PET-MAD, with every mass set to 25 u, under restraints that keep the channel whole, its back bonds free of anions, the anions apart and the film unpolarised. Then r²SCAN relaxed it for up to about eight steps at one k-point, with the channel's inner planes held, and lined up the two sides by the potentials at their atoms. The insulator's edges are medians over 6 cells of the glass alone, which PET-MAD quenched and r²SCAN relaxed. They are from PBE0 with 1/ε∞ of exact exchange, in one snapshot of PET-MAD's zero-point and 300 K vibrations. The channel's edges are HSE06's at r²SCAN's lattice, with the valence edge raised as spin–orbit coupling raises r²SCAN's. The code is our DFT code, but for the channel's lattice and spin–orbit shift and the glass's ε∞, which are VASP's.", "check_against_measurements": {"summary": "This method failed its check, against internal photoemission from one group on 12 channels and photoemission from seven groups on silicon. Between channels, a change in the insulator's conduction edge over the channel's valence edge was 0.68 eV off (root mean square), where 0.5 was allowed and predicting no change gives 0.70. A change of insulator was 0.69 eV off for electrons, against 0.64, and 0.87 for holes, against 0.92. Without silica, both were about twice as far off as predicting no change. Against internal photoemission, the conduction edges of insulators other than silica lay 0.5 eV too low on silicon, on average, and 0.5 eV too high on germanium. Barriers for holes were 0.7 eV too high on average, and Al₂O₃'s and HfO₂'s on silicon 0.9 to 2.3 eV too high. Nine of the alloy channels weren't compared, SiGe among them. The channel's gap, which the barrier for electrons subtracts, is unchecked, as are the density, the permittivity and the bonds.", "properties": {}}, "caveats": ["The potential feels no long-range field, and it sets where the ions near the interface end up, and so the interface's dipole. Melting eight pairs again in r²SCAN moved their mean barriers by up to 0.7 eV, and the standard errors leave that out.", "A stack has a gap if r²SCAN gives it over 0.3 eV at its one k-point. The others are averaged in, and the mean is unsound if they are the majority.", "By our own rule, a cell is partly crystallised if its cations' strongest Bragg peak is over half a perfect crystal's. Glassy ones have 0.15 to 0.4 of it, and some lie between.", "The hybrid's gaps of these glasses can miss those of real films by about 2 eV either way. Silica's is 9.9 eV against a measured 8.9 (Afanas'ev and Stesmans, 2000)."], "this_stack": {"electron_barrier_ev": 2.516, "hole_barrier_ev": 2.835, "r2scan_gap_at_one_k_point_ev": 0.771}, "mean_of_all_stacks": {"electron_barrier_ev": 2.409, "hole_barrier_ev": 2.942, "percent_with_a_gap": 100.0}, "partly_crystallised": false, "strongest_bragg_peak_of_the_cations": 0.252, "mean_atom_of_the_channel_faces": {"bonds_to_insulator_anions": 2.125, "bonds_to_insulator_cations": 0.0, "bonds_along_the_face": 0.0, "share_with_under_four_bonds": 0.0}, "largest_force_left_ev_angstrom": 0.425, "quench_ps": 13.8, "structure_from_learned_potential": {"lattice_angstrom": [[11.361, 0.0, 0.0], [0.0, 11.361, 0.0], [0.0, 0.0, 31.496]], "sites_fractional": [["Ge", 0.0019, 0.0077, 0.4372], ["Ge", 0.2216, 0.1898, 0.4634], ["Ge", 0.9761, 0.4843, 0.449], ["Ge", 0.2486, 0.7752, 0.4429], ["Ge", 0.4607, 0.9816, 0.4485], ["Ge", 0.7559, 0.2748, 0.463], ["Ge", 0.4879, 0.5188, 0.454], ["Ge", 0.7203, 0.7402, 0.4591], ["Ge", 0.1313, 0.3627, 0.4147], ["Ge", 0.3599, 0.1262, 0.4055], ["Ge", 0.117, 0.8754, 0.3954], ["Ge", 0.3639, 0.6282, 0.4041], ["Ge", 0.6123, 0.3731, 0.4131], ["Ge", 0.8531, 0.1346, 0.4079], ["Ge", 0.6147, 0.8746, 0.4088], ["Ge", 0.8619, 0.6287, 0.4089], ["Ge", 0.998, 0.2509, 0.3642], ["Ge", 0.2501, 0.0007, 0.3573], ["Ge", 0.9891, 0.7415, 0.3598], ["Ge", 0.2437, 0.4917, 0.3632], ["Ge", 0.4962, 0.2493, 0.3637], ["Ge", 0.7427, 0.9976, 0.3628], ["Ge", 0.4988, 0.7478, 0.361], ["Ge", 0.7409, 0.4963, 0.3638], ["Ge", 0.125, 0.125, 0.3156], ["Ge", 0.375, 0.375, 0.3156], ["Ge", 0.125, 0.625, 0.3156], ["Ge", 0.375, 0.875, 0.3156], ["Ge", 0.625, 0.125, 0.3156], ["Ge", 0.875, 0.375, 0.3156], ["Ge", 0.625, 0.625, 0.3156], ["Ge", 0.875, 0.875, 0.3156], ["Ge", 0.0, 0.0, 0.2705], ["Ge", 0.25, 0.25, 0.2705], ["Ge", 0.0, 0.5, 0.2705], ["Ge", 0.25, 0.75, 0.2705], ["Ge", 0.5, 0.0, 0.2705], ["Ge", 0.75, 0.25, 0.2705], ["Ge", 0.5, 0.5, 0.2705], ["Ge", 0.75, 0.75, 0.2705], ["Ge", 0.125, 0.375, 0.2254], ["Ge", 0.375, 0.125, 0.2254], ["Ge", 0.125, 0.875, 0.2254], ["Ge", 0.375, 0.625, 0.2254], ["Ge", 0.625, 0.375, 0.2254], ["Ge", 0.875, 0.125, 0.2254], ["Ge", 0.625, 0.875, 0.2254], ["Ge", 0.875, 0.625, 0.2254], ["Ge", 0.0, 0.25, 0.1804], ["Ge", 0.25, 0.0, 0.1804], ["Ge", 0.0, 0.75, 0.1804], ["Ge", 0.25, 0.5, 0.1804], ["Ge", 0.5, 0.25, 0.1804], ["Ge", 0.75, 0.0, 0.1804], ["Ge", 0.5, 0.75, 0.1804], ["Ge", 0.75, 0.5, 0.1804], ["Ge", 0.125, 0.125, 0.1353], ["Ge", 0.375, 0.375, 0.1353], ["Ge", 0.125, 0.625, 0.1353], ["Ge", 0.375, 0.875, 0.1353], ["Ge", 0.625, 0.125, 0.1353], ["Ge", 0.875, 0.375, 0.1353], ["Ge", 0.625, 0.625, 0.1353], ["Ge", 0.875, 0.875, 0.1353], ["Ge", 0.9941, 0.9995, 0.0908], ["Ge", 0.2561, 0.254, 0.0888], ["Ge", 0.0067, 0.4924, 0.0883], ["Ge", 0.2501, 0.747, 0.0909], ["Ge", 0.5057, 0.0003, 0.0904], ["Ge", 0.7492, 0.2533, 0.0858], ["Ge", 0.5033, 0.4968, 0.0842], ["Ge", 0.7515, 0.7503, 0.088], ["Ge", 0.1423, 0.3775, 0.0399], ["Ge", 0.3926, 0.1348, 0.045], ["Ge", 0.121, 0.8725, 0.0488], ["Ge", 0.3668, 0.6252, 0.0419], ["Ge", 0.6281, 0.3697, 0.0317], ["Ge", 0.8773, 0.1218, 0.0429], ["Ge", 0.6293, 0.8837, 0.0427], ["Ge", 0.8844, 0.6229, 0.0447], ["Ge", 0.0467, 0.2053, 0.0027], ["Ge", 0.2493, 0.0076, 0.0131], ["Ge", 0.0335, 0.729, 0.9986], ["Ge", 0.2484, 0.5226, 0.9827], ["Ge", 0.5255, 0.2088, 0.9817], ["Ge", 0.7581, 0.0069, 0.9882], ["Ge", 0.4508, 0.7981, 0.0043], ["Ge", 0.7588, 0.5183, 0.9921], ["O", 0.5036, 0.2639, 0.529], ["O", 0.3284, 0.1853, 0.5988], ["Ta", 0.4091, 0.4481, 0.8142], ["Ta", 0.2662, 0.7487, 0.8054], ["O", 0.8843, 0.489, 0.9565], ["O", 0.034, 0.9454, 0.7307], ["O", 0.6481, 0.2921, 0.7152], ["O", 0.2019, 0.4688, 0.5462], ["Ta", 0.4459, 0.1118, 0.5464], ["O", 0.4452, 0.0458, 0.8297], ["O", 0.4476, 0.4197, 0.6855], ["O", 0.1594, 0.107, 0.9812], ["O", 0.8925, 0.0154, 0.9563], ["O", 0.4504, 0.1404, 0.747], ["O", 0.8308, 0.772, 0.7318], ["O", 0.597, 0.8173, 0.7146], ["O", 0.1561, 0.6375, 0.8281], ["O", 0.8853, 0.3613, 0.4599], ["O", 0.9877, 0.2627, 0.9547], ["O", 0.2211, 0.9105, 0.8156], ["Lu", 0.8085, 0.7546, 0.8017], ["O", 0.714, 0.8885, 0.9501], ["Lu", 0.0081, 0.7837, 0.6194], ["O", 0.4942, 0.7705, 0.9505], ["Lu", 0.5387, 0.5997, 0.9131], ["O", 0.5381, 0.4994, 0.8472], ["O", 0.6055, 0.5662, 0.7352], ["O", 0.9917, 0.5493, 0.4993], ["O", 0.3928, 0.6744, 0.7062], ["O", 0.5104, 0.0335, 0.4976], ["O", 0.9122, 0.1549, 0.795], ["O", 0.5817, 0.7853, 0.8782], ["Ta", 0.291, 0.817, 0.5373], ["Ta", 0.1466, 0.3081, 0.7368], ["O", 0.7557, 0.5814, 0.8634], ["O", 0.951, 0.7785, 0.9543], ["O", 0.4451, 0.7651, 0.5194], ["O", 0.2045, 0.7296, 0.4936], ["O", 0.0934, 0.0967, 0.4712], ["O", 0.3834, 0.6041, 0.7903], ["O", 0.7777, 0.0383, 0.7102], ["O", 0.8275, 0.0533, 0.5352], ["O", 0.3247, 0.3798, 0.76], ["O", 0.5335, 0.3735, 0.7762], ["Ta", 0.4642, 0.2913, 0.7275], ["Lu", 0.738, 0.9534, 0.592], ["O", 0.4524, 0.5283, 0.5099], ["O", 0.1772, 0.1564, 0.77], ["Lu", 0.3193, 0.0292, 0.7706], ["O", 0.4397, 0.0044, 0.911], ["O", 0.9513, 0.0535, 0.8716], ["Lu", 0.8642, 0.2115, 0.572], ["O", 0.1672, 0.4292, 0.9404], ["O", 0.1306, 0.9192, 0.6438], ["Ta", 0.7063, 0.4213, 0.8628], ["Ta", 0.5121, 0.7063, 0.7454], ["O", 0.7357, 0.2784, 0.5192], ["Lu", 0.5714, 0.8917, 0.8202], ["O", 0.2743, 0.2757, 0.6916], ["O", 0.5174, 0.6436, 0.586], ["Ta", 0.9727, 0.9705, 0.5343], ["O", 0.4871, 0.2113, 0.6656], ["Lu", 0.1919, 0.0403, 0.5958], ["O", 0.0262, 0.2435, 0.7059], ["O", 0.1197, 0.4754, 0.7214], ["O", 0.359, 0.5503, 0.9391], ["O", 0.0757, 0.3488, 0.7907], ["Lu", 0.2111, 0.6171, 0.8953], ["Ta", 0.5707, 0.652, 0.5323], ["O", 0.9515, 0.9102, 0.4774], ["Ta", 0.045, 0.4987, 0.5536], ["O", 0.3452, 0.9688, 0.5616], ["O", 0.4174, 0.2799, 0.8479], ["Lu", 0.2943, 0.5223, 0.6991], ["O", 0.066, 0.7174, 0.6799], ["O", 0.7023, 0.2942, 0.6041], ["Ta", 0.5734, 0.9017, 0.9197], ["Lu", 0.3483, 0.5401, 0.5788], ["O", 0.2935, 0.1647, 0.5107], ["Lu", 0.274, 0.3056, 0.8969], ["O", 0.6658, 0.5052, 0.5429], ["O", 0.5734, 0.0764, 0.5802], ["O", 0.1173, 0.8988, 0.9109], ["O", 0.2774, 0.4571, 0.6342], ["O", 0.7457, 0.9392, 0.8042], ["O", 0.8814, 0.8124, 0.8741], ["Lu", 0.0258, 0.5, 0.825], ["O", 0.0858, 0.3307, 0.8736], ["O", 0.0187, 0.6165, 0.5921], ["Ta", 0.1476, 0.8605, 0.7042], ["O", 0.6361, 0.0155, 0.8759], ["O", 0.2269, 0.1372, 0.8716], ["Lu", 0.94, 0.1012, 0.7341], ["O", 0.2873, 0.4635, 0.8566], ["O", 0.6269, 0.727, 0.7946], ["O", 0.1847, 0.7474, 0.7516], ["O", 0.9022, 0.8603, 0.5686], ["O", 0.3314, 0.8992, 0.4645], ["O", 0.7539, 0.4119, 0.8001], ["Ta", 0.7447, 0.8804, 0.6936], ["Lu", 0.6676, 0.1464, 0.6591], ["Ta", 0.9936, 0.3956, 0.9196], ["O", 0.701, 0.7605, 0.516], ["O", 0.8309, 0.4774, 0.7151], ["O", 0.6077, 0.6236, 0.4627], ["O", 0.6936, 0.6227, 0.9564], ["O", 0.4191, 0.8288, 0.7806], ["O", 0.1502, 0.6484, 0.9694], ["Lu", 0.9649, 0.6076, 0.7228], ["O", 0.642, 0.9579, 0.6511], ["Lu", 0.2719, 0.9556, 0.8805], ["O", 0.9329, 0.6161, 0.788], ["Ta", 0.9582, 0.9244, 0.9103], ["O", 0.6303, 0.0937, 0.9669], ["Lu", 0.7898, 0.0914, 0.8386], ["Ta", 0.3711, 0.3091, 0.6387], ["Ta", 0.6144, 0.3562, 0.5603], ["O", 0.8628, 0.368, 0.8799], ["O", 0.2831, 0.9455, 0.7127], ["O", 0.8159, 0.0966, 0.6212], ["O", 0.0153, 0.5592, 0.8924], ["Ta", 0.506, 0.1523, 0.8719], ["O", 0.6318, 0.4284, 0.9149], ["O", 0.6494, 0.2325, 0.8554], ["O", 0.2732, 0.716, 0.581], ["Ta", 0.6994, 0.4322, 0.7446], ["O", 0.4549, 0.2298, 0.9293], ["O", 0.9699, 0.3649, 0.5703], ["O", 0.8337, 0.8315, 0.6461], ["Lu", 0.0766, 0.1817, 0.8296], ["O", 0.1324, 0.9003, 0.5507], ["O", 0.3404, 0.9031, 0.9853], ["O", 0.0347, 0.103, 0.5671], ["O", 0.3165, 0.7572, 0.8674], ["Lu", 0.8521, 0.6565, 0.9147], ["O", 0.4741, 0.3907, 0.5962]]}, "structure_after_r2scan": {"lattice_angstrom": [[11.361, 0.0, 0.0], [0.0, 11.361, 0.0], [0.0, 0.0, 31.496]], "sites_fractional": [["Ge", 0.0118, 0.0082, 0.4389], ["Ge", 0.2296, 0.1975, 0.4597], ["Ge", 0.979, 0.4855, 0.4482], ["Ge", 0.2529, 0.7769, 0.4432], ["Ge", 0.4651, 0.9822, 0.4497], ["Ge", 0.762, 0.277, 0.4602], ["Ge", 0.4977, 0.5236, 0.4522], ["Ge", 0.7253, 0.7439, 0.4577], ["Ge", 0.1334, 0.3678, 0.4142], ["Ge", 0.3676, 0.1251, 0.4052], ["Ge", 0.1222, 0.8774, 0.3957], ["Ge", 0.368, 0.6308, 0.4047], ["Ge", 0.6164, 0.3754, 0.4124], ["Ge", 0.8584, 0.1307, 0.4095], ["Ge", 0.6178, 0.8776, 0.4095], ["Ge", 0.8674, 0.6314, 0.4091], ["Ge", 0.0, 0.2507, 0.3644], ["Ge", 0.2539, 0.0026, 0.357], ["Ge", 0.9925, 0.7444, 0.3594], ["Ge", 0.2466, 0.494, 0.3627], ["Ge", 0.4987, 0.2512, 0.3626], ["Ge", 0.7458, 0.9995, 0.3625], ["Ge", 0.5018, 0.75, 0.361], ["Ge", 0.7439, 0.5002, 0.3634], ["Ge", 0.125, 0.125, 0.3156], ["Ge", 0.375, 0.375, 0.3156], ["Ge", 0.125, 0.625, 0.3156], ["Ge", 0.375, 0.875, 0.3156], ["Ge", 0.625, 0.125, 0.3156], ["Ge", 0.875, 0.375, 0.3156], ["Ge", 0.625, 0.625, 0.3156], ["Ge", 0.875, 0.875, 0.3156], ["Ge", 0.0, 0.0, 0.2705], ["Ge", 0.25, 0.25, 0.2705], ["Ge", 0.0, 0.5, 0.2705], ["Ge", 0.25, 0.75, 0.2705], ["Ge", 0.5, 0.0, 0.2705], ["Ge", 0.75, 0.25, 0.2705], ["Ge", 0.5, 0.5, 0.2705], ["Ge", 0.75, 0.75, 0.2705], ["Ge", 0.125, 0.375, 0.2254], ["Ge", 0.375, 0.125, 0.2254], ["Ge", 0.125, 0.875, 0.2254], ["Ge", 0.375, 0.625, 0.2254], ["Ge", 0.625, 0.375, 0.2254], ["Ge", 0.875, 0.125, 0.2254], ["Ge", 0.625, 0.875, 0.2254], ["Ge", 0.875, 0.625, 0.2254], ["Ge", 0.0, 0.25, 0.1804], ["Ge", 0.25, 0.0, 0.1804], ["Ge", 0.0, 0.75, 0.1804], ["Ge", 0.25, 0.5, 0.1804], ["Ge", 0.5, 0.25, 0.1804], ["Ge", 0.75, 0.0, 0.1804], ["Ge", 0.5, 0.75, 0.1804], ["Ge", 0.75, 0.5, 0.1804], ["Ge", 0.125, 0.125, 0.1353], ["Ge", 0.375, 0.375, 0.1353], ["Ge", 0.125, 0.625, 0.1353], ["Ge", 0.375, 0.875, 0.1353], ["Ge", 0.625, 0.125, 0.1353], ["Ge", 0.875, 0.375, 0.1353], ["Ge", 0.625, 0.625, 0.1353], ["Ge", 0.875, 0.875, 0.1353], ["Ge", 0.9941, 0.9988, 0.0914], ["Ge", 0.256, 0.2552, 0.0891], ["Ge", 0.0064, 0.4919, 0.0886], ["Ge", 0.2507, 0.7452, 0.0911], ["Ge", 0.5065, 1.0, 0.091], ["Ge", 0.7501, 0.2527, 0.0865], ["Ge", 0.5026, 0.4971, 0.0846], ["Ge", 0.7503, 0.7501, 0.0884], ["Ge", 0.1418, 0.3778, 0.0397], ["Ge", 0.3919, 0.1338, 0.0461], ["Ge", 0.1205, 0.8712, 0.0495], ["Ge", 0.3678, 0.6245, 0.0413], ["Ge", 0.6303, 0.3706, 0.0318], ["Ge", 0.8778, 0.122, 0.0438], ["Ge", 0.6298, 0.8848, 0.043], ["Ge", 0.885, 0.6237, 0.045], ["Ge", 0.0468, 0.2068, 0.0041], ["Ge", 0.2487, 0.0071, 0.0149], ["Ge", 0.0351, 0.7282, 0.9994], ["Ge", 0.2482, 0.5206, 0.9828], ["Ge", 0.524, 0.208, 0.9842], ["Ge", 0.7592, 0.0081, 0.9903], ["Ge", 0.4508, 0.7995, 0.0058], ["Ge", 0.7633, 0.5179, 0.9923], ["O", 0.5119, 0.2641, 0.5285], ["O", 0.3371, 0.1839, 0.5971], ["Ta", 0.4088, 0.4422, 0.8133], ["Ta", 0.275, 0.7456, 0.8058], ["O", 0.8899, 0.4893, 0.9577], ["O", 0.0448, 0.9358, 0.7265], ["O", 0.6621, 0.3052, 0.7168], ["O", 0.2137, 0.4615, 0.5398], ["Ta", 0.4409, 0.1201, 0.5456], ["O", 0.4533, 0.0455, 0.8307], ["O", 0.4155, 0.4158, 0.6913], ["O", 0.1588, 0.1072, 0.9835], ["O", 0.8934, 0.0171, 0.9578], ["O", 0.4633, 0.1457, 0.7466], ["O", 0.831, 0.7872, 0.7388], ["O", 0.609, 0.8118, 0.7108], ["O", 0.1611, 0.6359, 0.8277], ["O", 0.8948, 0.3575, 0.4587], ["O", 0.9893, 0.2625, 0.956], ["O", 0.2324, 0.9092, 0.8164], ["Lu", 0.8106, 0.7546, 0.8068], ["O", 0.7147, 0.8874, 0.9541], ["Lu", 0.0353, 0.772, 0.617], ["O", 0.4946, 0.7704, 0.9523], ["Lu", 0.5391, 0.5997, 0.9147], ["O", 0.5387, 0.494, 0.8503], ["O", 0.6099, 0.5659, 0.7332], ["O", 0.9944, 0.5464, 0.4994], ["O", 0.3967, 0.6788, 0.7062], ["O", 0.5161, 0.0313, 0.4995], ["O", 0.9152, 0.1425, 0.794], ["O", 0.589, 0.7836, 0.8808], ["Ta", 0.3003, 0.8116, 0.5381], ["Ta", 0.1525, 0.3042, 0.7367], ["O", 0.7609, 0.5815, 0.8634], ["O", 0.9513, 0.7789, 0.956], ["O", 0.4537, 0.7641, 0.5198], ["O", 0.2122, 0.7288, 0.4945], ["O", 0.1045, 0.1047, 0.469], ["O", 0.3864, 0.5987, 0.7915], ["O", 0.7859, 0.0242, 0.6998], ["O", 0.8386, 0.0413, 0.5263], ["O", 0.3352, 0.3497, 0.7663], ["O", 0.5469, 0.3843, 0.7781], ["Ta", 0.486, 0.297, 0.729], ["Lu", 0.7225, 0.9461, 0.5729], ["O", 0.4621, 0.5297, 0.5083], ["O", 0.1806, 0.1486, 0.7701], ["Lu", 0.3301, 0.0359, 0.7725], ["O", 0.4421, 0.0033, 0.9126], ["O", 0.9517, 0.0535, 0.8728], ["Lu", 0.8701, 0.2047, 0.5647], ["O", 0.1715, 0.4281, 0.9409], ["O", 0.1456, 0.9176, 0.6441], ["Ta", 0.7027, 0.4225, 0.8633], ["Ta", 0.5205, 0.707, 0.7436], ["O", 0.7411, 0.2726, 0.5161], ["Lu", 0.5724, 0.8867, 0.8224], ["O", 0.2544, 0.2541, 0.6831], ["O", 0.5271, 0.6414, 0.5852], ["Ta", 0.9811, 0.9551, 0.5368], ["O", 0.4993, 0.224, 0.6658], ["Lu", 0.1979, 0.0397, 0.5968], ["O", 0.0231, 0.2401, 0.7101], ["O", 0.1404, 0.4673, 0.7219], ["O", 0.3617, 0.5517, 0.9409], ["O", 0.0807, 0.3448, 0.7909], ["Lu", 0.2138, 0.6083, 0.8945], ["Ta", 0.5815, 0.65, 0.5322], ["O", 0.9842, 0.9009, 0.4794], ["Ta", 0.0579, 0.4885, 0.5511], ["O", 0.3427, 0.9699, 0.559], ["O", 0.4218, 0.2772, 0.851], ["Lu", 0.2658, 0.5597, 0.6867], ["O", 0.1202, 0.701, 0.6767], ["O", 0.7126, 0.287, 0.6016], ["Ta", 0.5776, 0.9015, 0.9218], ["Lu", 0.3593, 0.5291, 0.5736], ["O", 0.3051, 0.1726, 0.5073], ["Lu", 0.2731, 0.3006, 0.897], ["O", 0.676, 0.5041, 0.5423], ["O", 0.5667, 0.0778, 0.5835], ["O", 0.1195, 0.9038, 0.9134], ["O", 0.2795, 0.4549, 0.6285], ["O", 0.7453, 0.9384, 0.8085], ["O", 0.8848, 0.8117, 0.8763], ["Lu", 0.0272, 0.5034, 0.8207], ["O", 0.0866, 0.3224, 0.8747], ["O", 0.0401, 0.6027, 0.5917], ["Ta", 0.1709, 0.8605, 0.7034], ["O", 0.6409, 0.0167, 0.8799], ["O", 0.2291, 0.1315, 0.8714], ["Lu", 0.9416, 0.0889, 0.7326], ["O", 0.2888, 0.4588, 0.8574], ["O", 0.6302, 0.7257, 0.7943], ["O", 0.1926, 0.7494, 0.7526], ["O", 0.9001, 0.8555, 0.5736], ["O", 0.3357, 0.8997, 0.4654], ["O", 0.7697, 0.417, 0.8015], ["Ta", 0.7599, 0.8621, 0.6879], ["Lu", 0.6609, 0.1196, 0.6458], ["Ta", 0.991, 0.3905, 0.9181], ["O", 0.7059, 0.7692, 0.5159], ["O", 0.8422, 0.4997, 0.7161], ["O", 0.6194, 0.624, 0.463], ["O", 0.6978, 0.6245, 0.9579], ["O", 0.4264, 0.8249, 0.7804], ["O", 0.1491, 0.6467, 0.9707], ["Lu", 0.9535, 0.65, 0.7189], ["O", 0.6734, 0.913, 0.6377], ["Lu", 0.2753, 0.9509, 0.8816], ["O", 0.9408, 0.6283, 0.7857], ["Ta", 0.9601, 0.9267, 0.912], ["O", 0.6292, 0.0948, 0.9696], ["Lu", 0.7911, 0.0933, 0.8397], ["Ta", 0.3638, 0.3069, 0.6429], ["Ta", 0.6196, 0.3571, 0.5612], ["O", 0.858, 0.3596, 0.8826], ["O", 0.3004, 0.9496, 0.7141], ["O", 0.8075, 0.0807, 0.6082], ["O", 0.016, 0.5527, 0.8906], ["Ta", 0.509, 0.1508, 0.8742], ["O", 0.6401, 0.4321, 0.9175], ["O", 0.6515, 0.2342, 0.8577], ["O", 0.2881, 0.7076, 0.5815], ["Ta", 0.7152, 0.4423, 0.7458], ["O", 0.4547, 0.2285, 0.9325], ["O", 0.9851, 0.3526, 0.5673], ["O", 0.8822, 0.7734, 0.66], ["Lu", 0.0789, 0.1772, 0.8284], ["O", 0.1332, 0.882, 0.5577], ["O", 0.3387, 0.9018, 0.987], ["O", 0.0404, 0.0933, 0.5656], ["O", 0.3205, 0.7528, 0.8689], ["Lu", 0.8573, 0.6532, 0.9154], ["O", 0.4865, 0.3911, 0.5964]]}, "definitions": "The barrier for holes is the channel's valence edge less the insulator's, and that for electrons is the insulator's conduction edge less the channel's. By our own rule, the glass's valence edge passes over one filled level for every 20 anions, which in oxides usually puts it 0.2 to 0.7 eV under the highest, and with nitrogen can put it further. Its conduction edge passes over up to as many empty levels that are spread over fewer than ten atoms.", "run_times": ["r²SCAN and HSE06 on the channel's crystal in our DFT code (8 atoms): 44 s on 16 vCPUs (Intel Xeon).", "melt, quench and vibrations of the glass with PET-MAD, 6 runs (96 atoms): 1,146 to 2,656 s each on 4 vCPUs (AMD EPYC, Intel Xeon).", "r²SCAN relaxation of the glass in our DFT code, 6 runs (96 atoms): 163 to 670 s each on 16 vCPUs (AMD EPYC, Intel Xeon).", "levels of the glass in our DFT code, once with HSE06 and twice with dielectric-dependent PBE0, 6 runs (96 atoms): 315 to 1,113 s each on 16 vCPUs (AMD EPYC, Intel Xeon).", "melt and quench of the insulator on the channel with PET-MAD, 10 runs (224 atoms): 514 to 1,207 s each on 16 vCPUs (AMD EPYC, Intel Xeon).", "r²SCAN relaxation of the stack in our DFT code, 10 runs (224 atoms): 328 to 553 s each on 16 vCPUs (AMD EPYC, Intel Xeon)."]}